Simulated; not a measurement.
{"compound": "Pr(C5H4SiMe3)3", "formula": "C24H39PrSi3", "g_per_mol": 552.7, "ligands_with_charges_guessed_from_their_bond_lengths": {"C5H4SiMe3": "C[Si](C)(C)c1cc[cH-]c1, bound by 5 C"}, "crystal": "The start is a measured structure (at 88 K, Matthew R. MacDonald et al., 2013, doi:10.1021/ja403753j; COD 4120018). As it's used here, it's in Pbca and is made of molecules, with 8 C24H39PrSi3 in a primitive cell.", "method": "Plane-wave PAW DFT in VASP 6.6.1, at 520 eV, without spin–orbit coupling. rev-vdW-DF2 relaxed the crystal, with its cell and in its starting symmetry unless a mode at Γ proved clearly unstable, and the free molecule. r²SCAN-D4, r²SCAN+rVV10 and, in all but the dearest crystals, PBE0-D4 are single points on those structures. The compound is taken to stay this crystal and to evaporate whole: melting, other crystal forms, the loss of a ligand and decomposition weren't calculated, so a value doesn't show that it can be sublimed. Each molecule is in a cube that keeps it over 9 Å from its images, with a dipole correction. The crystal's k-mesh is 2×1×1 for its energies, in a primitive cell of 8.3×21.8×29.0 Å, and repeats over at least 10.5 Å for its relaxation. PBE0's exact exchange is cut off at 7 Å in both phases. No larger or smaller molecule was tried in the vapour. Its vibrations weren't calculated, so it has no vapour pressure, and the crystal's stability is untested.", "known_errors": ["In a check against measurements, rev-vdW-DF2 met our marks for enthalpies and temperatures, but missed our mark for changes between like compounds. They're mostly halides, carbonyls, cyclopentadienyls and β-diketonates, with no amide or alkoxide. Some vibrations, single points and gases' shapes were redone after its first scores.", "On 69 measured crystals the enthalpy's mean error was 13% in rev-vdW-DF2, 13% in r²SCAN-D4, 19% in r²SCAN+rVV10 and 11% in PBE0-D4, with biases of +8%, +3%, +17% and +3%. Part of that is the measurements', as two of one compound differ by 13% on average, in the 39 that have several. In rev-vdW-DF2 the change between 92 like pairs was off by 14 kJ/mol (81% of its mean size), with the right sign in 40 of the 53 changes of 10 kJ/mol or more.", "On 29, the kelvins at which a measured pressure is reached were off by 8%, 12%, 8% and 12%, in that order of methods, and the pressures by a mean 1.0, 1.6, 1.0 and 1.7 powers of ten. For the 16 metal-organics, hypothetical packings included, log10 of the calculated pressure over the measured one averaged +1.2, +1.9, +0.1 and +2.4, and 9 M(acac)3's entropies of sublimation were 12 to 20% too high, which r²SCAN+rVV10's high enthalpies offset.", "Hypothetical packings were off by 24% in 25 enthalpies and 15% in 6 temperatures, in rev-vdW-DF2. The worst temperature, ZrBr4's, was off by -44%.", "A second DFT program, our DFT code, repeated 44 early crystals' static energies on the same structures. It differed by a mean 1.5% in r²SCAN+rVV10, but was always lower in rev-vdW-DF2: by 4 to 7% for compounds with carbon, and by up to 18% for halides.", "In small crystals, 680 eV (six tested) or finer grids (five) moved the static energies by 0.6% at most. Another 3 Å on the least vacuum and the mesh's least repeat (eleven) moved them by up to 0.3%, or 2% in SbI3. A larger cell for the vibrations moved six crystals' entropies by up to 1.6%, and their lowest optical modes by up to 7%, but in 39 whose first cell had forces of over 0.04 eV/Å it moved the entropy by up to 6%, and in 17 of those a low mode by 10 to 58%. ", "For a random 30 early molecules of over 35 atoms, a longer search of the gas's shapes, from another seed, gained at most 0.6 kJ/mol (0.3% of the static energy). "], "spin": {"net_unpaired_electrons": "0", "about": "No other spin of the crystal's own molecule was calculated. The 4f shell of Pr is held in the core, and isn't counted."}, "sublimation": [{"change": "Pr(C5H4SiMe3)3, crystal → Pr(C5H4SiMe3)3, gas", "static_energy_kJ_per_mol": {"rev-vdW-DF2": 152.2, "r²SCAN-D4": 128.1, "r²SCAN+rVV10": 148.5, "PBE0-D4": 132.2, "range": "24.1 kJ/mol, 17% of their mean size"}, "enthalpy_at_298_K_kJ_per_mol_guessed_as_2RT_less": {"rev-vdW-DF2": 147.2, "r²SCAN-D4": 123.1, "r²SCAN+rVV10": 143.6, "PBE0-D4": 127.3, "range": "24.1 kJ/mol, 18% of their mean size"}}], "parts_of_the_first_static_energy_kJ_per_mol": {"parting_the_rigid_molecules_in_rev-vdW-DF2": 165.4, "their_relaxing_in_the_gas_in_rev-vdW-DF2": -13.3, "the_D4_term_of_r²SCAN-D4": 94.9, "the_D4_term_of_PBE0-D4": 150.2}, "in_rev-vdW-DF2": {"mean_bonds_Å": {"measured": {"Pr–C": 2.782}, "relaxed_crystal": {"Pr–C": 2.797}, "gas": {"Pr–C": 2.806}}, "crystal": {"density_g_per_cm3": 1.399, "short_contacts_between_molecules_Å": {"C···H": 2.69, "H···H": 2.21, "C···C": 3.46}, "space_group": "Pbca", "hall_symbol": "-P 2ac 2ab", "cell_Å_and_degrees": [8.282, 21.843, 29.022, 90.0, 90.0, 90.0], "fractional_sites": "Pr 0.0734 0.2682 0.1250; Si 0.2173 0.3996 0.0254; Si 0.2390 0.1104 0.1804; Si 0.7608 0.4101 0.1486; C 0.2262 0.4556 0.0748; C 0.4034 0.4129 0.9892; C 0.0338 0.4113 0.9881; C 0.4352 0.0943 0.1500; C 0.2358 0.0666 0.2365; C 0.0640 0.0835 0.1439; C 0.5728 0.4197 0.1844; C 0.9359 0.4315 0.1871; C 0.7505 0.4623 0.0970; C 0.2117 0.2133 0.0480; C 0.3459 0.2313 0.0756; C 0.2470 0.2976 0.2042; C 0.0905 0.2816 0.2208; C 0.7598 0.2230 0.1283; C 0.7813 0.2429 0.0819; C 0.1397 0.2671 0.0299; C 0.3536 0.2957 0.0755; C 0.3221 0.2435 0.1879; C 0.0689 0.2183 0.2138; C 0.7534 0.2756 0.1568; C 0.7900 0.3074 0.0822; C 0.2251 0.3192 0.0471; C 0.2116 0.1936 0.1926; C 0.7748 0.3289 0.1288; H 0.1191 0.4532 0.0972; H 0.2370 0.5032 0.0624; H 0.3332 0.4460 0.0964; H 0.4013 0.3841 0.9580; H 0.4126 0.4610 0.9780; H 0.5133 0.4012 0.0088; H 0.0292 0.3754 0.9615; H 0.0394 0.4559 0.9705; H 0.9196 0.4093 0.0076; H 0.5379 0.1149 0.1686; H 0.4360 0.1117 0.1145; H 0.4556 0.0446 0.1481; H 0.1218 0.0745 0.2552; H 0.3354 0.0810 0.2592; H 0.2477 0.0168 0.2306; H 0.0703 0.0339 0.1373; H 0.0623 0.1066 0.1100; H 0.9475 0.0929 0.1610; H 0.5640 0.4662 0.1990; H 0.5749 0.3869 0.2133; H 0.4630 0.4108 0.1640; H 0.9289 0.4802 0.1968; H 0.9307 0.4048 0.2192; H 0.0557 0.4236 0.1714; H 0.7430 0.5106 0.1078; H 0.6425 0.4520 0.0761; H 0.8567 0.4575 0.0745; H 0.1747 0.1664 0.0405; H 0.4291 0.2013 0.0938; H 0.3006 0.3432 0.2050; H 0.0023 0.3121 0.2363; H 0.7466 0.1756 0.1396; H 0.7870 0.2141 0.0513; H 0.0364 0.2682 0.0066; H 0.4464 0.3227 0.0929; H 0.4434 0.2410 0.1734; H 0.9607 0.1927 0.2233; H 0.7370 0.2752 0.1941; H 0.8042 0.3360 0.0517"}, "gas": {"Pr(C5H4SiMe3)3": {"search": "The learned potential OrbMol-v2 relaxed 48 shaken starts, with any groups turned, and no other isomer tried. DFT relaxed the shape that it has in the crystal's start, and the potential's lowest. The second ended lower, by 2.0 kJ/mol.", "ligand_atoms_at_bonding_distance": "Pr has 15 C", "dipole_D": 1.23, "structure_Å": "Pr 0.183 0.216 0.287; Si -0.920 -2.299 2.828; Si 2.805 2.657 -1.562; Si -2.676 -1.612 -2.291; C -0.628 -2.901 1.050; C -0.008 -3.449 3.999; C -2.765 -2.293 3.177; C 2.196 3.783 -0.172; C 4.661 2.913 -1.748; C 1.947 3.091 -3.180; C -3.838 -2.547 -1.140; C -3.633 -1.069 -3.819; C -1.273 -2.741 -2.851; C -0.068 1.723 2.661; C 1.251 1.191 2.711; C 2.599 -1.189 -0.081; C 1.896 -1.368 -1.309; C -1.278 2.096 -1.177; C -2.105 1.801 -0.058; C -0.975 0.647 2.798; C 1.150 -0.209 2.867; C 2.959 0.170 0.015; C 1.839 -0.118 -1.960; C -1.270 0.958 -2.021; C -2.569 0.478 -0.201; C -0.236 -0.571 2.906; C 2.471 0.870 -1.138; C -2.056 -0.072 -1.427; H -1.101 -2.238 0.294; H -1.078 -3.892 0.867; H 0.447 -2.988 0.821; H -0.157 -3.140 5.045; H -0.359 -4.489 3.898; H 1.076 -3.440 3.801; H -2.975 -1.920 4.192; H -3.186 -3.308 3.096; H -3.309 -1.651 2.465; H 2.712 3.553 0.775; H 1.113 3.683 0.006; H 2.397 4.841 -0.408; H 5.066 2.279 -2.552; H 5.191 2.648 -0.819; H 4.901 3.962 -1.986; H 2.323 2.462 -4.003; H 2.139 4.141 -3.452; H 0.856 2.954 -3.125; H -4.226 -3.450 -1.639; H -4.704 -1.924 -0.865; H -3.348 -2.870 -0.208; H -4.056 -1.934 -4.357; H -4.462 -0.397 -3.545; H -2.981 -0.522 -4.519; H -1.667 -3.556 -3.481; H -0.745 -3.200 -2.002; H -0.532 -2.187 -3.450; H -0.326 2.779 2.579; H 2.172 1.771 2.673; H 2.841 -1.971 0.638; H 1.510 -2.311 -1.695; H -0.795 3.052 -1.380; H -2.330 2.478 0.764; H -2.061 0.728 2.796; H 1.989 -0.900 2.935; H 3.516 0.618 0.837; H 1.384 0.067 -2.931; H -0.761 0.892 -2.982; H -3.241 -0.037 0.487"}}}, "run_times": ["r²SCAN single point on a molecule, to choose its spin, in VASP (67 atoms): 55 s on 32 vCPUs (AMD EPYC).", "rev-vdW-DF2 relaxation of a crystal and its cell in VASP, 3 runs (536 atoms): 10,428 to 11,142 s each on 32 vCPUs (AMD EPYC).", "single points on a crystal, up to r²SCAN+rVV10, in VASP (536 atoms): 4,744 s on 32 vCPUs (Intel Xeon).", "single points on a crystal, up to PBE0, in VASP (536 atoms): 26,796 s on 32 vCPUs (AMD EPYC).", "rev-vdW-DF2 single point on a molecule in its crystal's shape, in VASP (67 atoms): 128 s on 32 vCPUs (Intel Xeon).", "a search of a molecule's shapes, with the learned potential OrbMol-v2 (67 atoms): 911 s on 8 vCPUs (AMD EPYC).", "rev-vdW-DF2 relaxation of a molecule in VASP, 2 runs (67 atoms): 1,154 to 3,316 s each on 32 vCPUs (AMD EPYC).", "single points on a molecule, up to r²SCAN+rVV10, in VASP (67 atoms): 327 s on 32 vCPUs (AMD EPYC).", "single points on a molecule, up to PBE0, in VASP (67 atoms): 773 s on 32 vCPUs (AMD EPYC)."]}